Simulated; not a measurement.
{"fragment": "HCOOH", "formula": "CH2O2", "covered_by": "O*, 6 in the cell, or 5.9 a nm²", "face": "Ru(0001)", "about": "Part of a network of reactions for the thermal atomic layer deposition of Ru on itself. The slab was cut from the crystal at rev-vdW-DF2's lattice (a = 2.711, c = 4.276 Å), and is 6.4 Å thick, with its lowest 50% of atoms held. In rev-vdW-DF2's tests of this slab with Cl, CO and an adatom, a finer k-mesh than the energies' moved an energy of adsorption by up to 0.01 eV (0.5%), a wider cell (where the site was the same) by 0.01 eV (0.6%), and more held layers by 0.07 eV (3.3%), where the percentages are of those energies' mean size.", "method": "Plane-wave PAW DFT in our DFT code. rev-vdW-DF2 made the structures and vibrations, from starts that learned potentials proposed, and r²SCAN+rVV10, optB88-vdW and RPBE are single points on those structures. optB88-vdW is close kin to rev-vdW-DF2, so their agreement shows little. RPBE has no dispersion, so it binds large fragments too weakly, to the slab and to each other. A star marks what is adsorbed. Energies are electronic, with no zero-point energy unless they say so. PET-MAD ran with D3 dispersion. The slab is Ru64, with its lowest 32 atoms held, in a cell of 1.02 nm² by 22.5 Å, with a dipole correction. Its k-mesh is 2×2 shifted for structures and 3×3 shifted for energies, which are extrapolated from a Gaussian smearing of 0.2 eV. Each energy had a search for lower electronic states. rev-vdW-DF2's also tested for a magnet, and the other methods have spin only where it found one. In a bond or a structure the slab's atoms are marked (s) and the layer's (l), and z is from the slab's highest atom under the layer alone. Atoms count as bonded within 1.22 times the sum of their covalent radii plus 0.1 Å, and hollows of different stacking aren't told apart. Wavenumbers are with the slab held still, so by the reduced mass the stretch of a bond to one of its atoms is too low, by up to about half where that atom is much the lighter. The layer is held still too, so the stretch of a heavy atom's bond to one of its light atoms can be several times too low. The layer's copies are spectators, and whatever the equation names is added to them. Every structure has that same count, which stay whole on the slab but are arranged anew, and its energy is taken against the layer alone, as its own search arranged it, which needn't be the lowest way. What is added can squeeze the spectators into the rest of a small cell, which can cost more than on a wide face at this coverage. Only a metal atom that is added, bare or in a complex, may bond to spectators, and not if one of its ligands is their like. Any other bond to one counts as another species, and so as another step. Whether such a layer would form, or last at a process's temperature, isn't tested here.", "the_layer_alone_in_rev-vdW-DF2": {"copies_by_their_bonds": {"O to 3 Ru": 6}}, "known_errors": ["Against 9 binding energies of H, O and small molecules on Ru, Rh and Ir, derived from measurements, the mean absolute error was 0.33 eV (29% of the mean size) in rev-vdW-DF2, 0.49 (43%) in r²SCAN+rVV10, 0.33 (29%) in optB88-vdW and 0.29 (25%) in RPBE. In rev-vdW-DF2, all of them were too strong. RPBE's error is mostly that of NH₃ and two alkanes, which it binds too weakly or not at all. In rev-vdW-DF2, 7 differences between them of over 0.2 eV (0.61 on average) were 25% off, and 100% had the right sign. So rev-vdW-DF2 missed our pass mark (0.2 eV and 25%, with differences under 50% off and 85% right in sign). Trends between faces are barely tested. No measured case had a halogen, a precursor or a large ligand, or was on Mo or a compound.", "That check is of clean faces. Among spectators only two values were checked, water's binding among O on Ru and CO's barrier to burning among O on Rh (with 0.44 of a layer, against the measured 0.5), and the mean absolute error was 0.18 eV (20% of the mean size) in rev-vdW-DF2, 0.33 (37%) in r²SCAN+rVV10, 0.18 (21%) in optB88-vdW and 0.27 (30%) in RPBE. These are too few for a pass.", "A lower arrangement may exist. A fragment that is no step's reactant has seldom had such a start.", "Of 161 random states and tops on covered faces, a search twice as long from another seed found one lower by over 0.1 eV for 29 (18%), by 1.12 eV at most, and only a higher one for 25. It found one for 1 of the 2 that had none.", "In 14 random cases with no spin in the narrower cells, VASP's r²SCAN+rVV10 gave the saddles' heights over their two ends within 0.008 eV of this program's on average (1.0% of their mean size), and 0.04 eV at worst."], "search": "The learned potential PET-MAD relaxed 72 starts, and then 32 changes to the lowest. Some were set aside, as it broke up (6 starts). Another learned potential relaxed the lowest again. DFT relaxed 5 of the proposed structures.", "reaction": "HCOOH(g) → HCOOH*", "its_energy_eV": {"covered": {"rev-vdW-DF2": -1.0, "r²SCAN+rVV10": -1.21, "optB88-vdW": -1.05, "RPBE": -0.26, "range": "0.95 eV, 108% of their mean size (0.21 eV without RPBE)", "signs": "agree"}, "clean": {"rev-vdW-DF2": -0.84, "r²SCAN+rVV10": -1.02, "optB88-vdW": -0.86, "RPBE": -0.19}}, "rise_from_the_clean_face_eV": {"rev-vdW-DF2": -0.16, "r²SCAN+rVV10": -0.19, "optB88-vdW": -0.18, "RPBE": -0.07, "range": "0.12 eV, 80% of their mean size (0.03 eV without RPBE)", "signs": "agree"}, "in_rev-vdW-DF2": {"bonded": "O to 1 Ru", "bonded_on_the_clean_face": "O to 1 Ru", "bonds_to_the_slab_Å": {"O1–Ru(s)": [2.16]}, "own_bonds_Å": {"O1–C2": 1.24, "C2–H3": 1.1, "C2–O4": 1.31, "O4–H5": 1.01}, "bader_charge_e": 0.0, "bader_charges_e": {"O1": -1.14, "C2": 1.58, "H3": 0.11, "O4": -1.08, "H5": 0.53}, "work_function_eV": {"the_layer_alone": 5.8, "with_it": 5.12}, "wavenumbers_cm-1": "72 82 103 150 257 261 646 733 984 1157 1307 1362 1608 2925 3018", "to_the_nearest_spectators_Å": ["H5–O(l) 2.85", "O1–O(l) 3.07", "C2–O(l) 3.40"], "structure_Å": "O1 0.00 0.00 2.05; C2 0.01 -0.74 3.04; H3 0.01 -0.31 4.05; O4 0.01 -2.05 3.05; H5 0.01 -2.41 2.11; Ru(s) -0.01 -0.21 -0.10; O(l) 2.61 -1.75 1.12; O(l) 0.09 2.92 1.10; O(l) -2.62 -1.77 1.13"}, "run_times": ["a search for a fragment's layers with the learned potential PET-MAD (82 atoms): 707 s on 16 vCPUs (AMD EPYC).", "anneals by molecular dynamics, and relaxations with a learned potential, and not DFT (70 atoms): 83 s on one shared H100.", "relaxations with a learned potential, and not DFT, 2 runs (70 to 75 atoms): 1 s each on one shared H100.", "rev-vdW-DF2 relaxation of a slab in our DFT code, 9 runs (70 to 75 atoms): 28 to 186 s each on 16 vCPUs (AMD EPYC).", "rev-vdW-DF2 single point on a slab in our DFT code, with a search for lower electronic states, 3 runs (70 to 75 atoms): 16 to 1,044 s each on 16 vCPUs (AMD EPYC, Intel Xeon).", "a search for a fragment's poses with the learned potential PET-MAD (69 atoms): 489 s on 16 vCPUs (AMD EPYC).", "a search for a fragment's poses among spectators with the learned potential PET-MAD (75 atoms): 409 s on 16 vCPUs (Intel Xeon).", "r²SCAN+rVV10 single point on a slab in our DFT code, with a search for lower electronic states, 2 runs (70 to 75 atoms): 106 to 180 s each on 16 vCPUs (AMD EPYC).", "optB88-vdW single point on a slab in our DFT code, with a search for lower electronic states, 2 runs (70 to 75 atoms): 38 to 69 s each on 16 vCPUs (AMD EPYC, Intel Xeon).", "RPBE single point on a slab in our DFT code, with a search for lower electronic states, 2 runs (70 to 75 atoms): 28 to 95 s each on 16 vCPUs (AMD EPYC, Intel Xeon).", "rev-vdW-DF2 force constants of an adsorbate by finite differences in our DFT code (75 atoms): 739 s on 16 vCPUs (AMD EPYC)."]}